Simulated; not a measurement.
{"subject": "Segregation of Ta in place of Al to the Σ9 (221)[1-10] symmetric tilt boundary of NiAl (CsCl type)", "series": ["Guests in place of Al at the Σ9 (221)[1-10] symmetric tilt boundary of NiAl (CsCl type), in which the guest changes", "Ta in place of Al at the grain boundaries of NiAl (CsCl type), in which the boundary changes"], "method": "Plane-wave PAW r²SCAN, at a cutoff of 480 eV, with no spin–orbit coupling, zero-point energy or entropy. The periodic cell has 168 sites and one guest for every 0.74 nm² of the boundary, 8.6 Å from its images. Its size is fixed, and its second boundary, whose atoms are held, is 13.9 Å away. The learned potential PET-MAD proposed forms at the boundary from 54 starts. r²SCAN relaxed 6 of those forms, mostly the likeliest to be lowest. The perfect crystal, in a cell of 128 sites, was searched likewise. Throughout, the perfect crystal included, the guest replaces one Al atom. It may prefer another sort of site, which isn't compared here. A guest beside a vacancy wasn't tried, and a large one may lie lower there. Relaxations ran to 0.015 eV/Å, looser than the program's default, on 5 k-points with a Gaussian smearing of 0.25 eV. Each energy is a single point on 30 k-points, at a smearing of 0.15 eV, with a search for lower electronic states, extrapolated to no smearing. In those the program solves a few k-points and interpolates to the rest, which isn't its default, and the search's trials take a coarser mesh. The other cells' meshes are about as dense. The other methods are such single points on r²SCAN's lowest structures, scaled to their own volume of NiAl: PBEsol (360 eV, lengths × 0.9993) and RPBE (360 eV, lengths × 1.0186). Neighbours are an element's atoms up to 1.25 times as far as its nearest. A Bader charge is left out where the program warned that the basins are ill-defined. A segregation energy is a form's energy less that of the guest's lowest form in the perfect crystal, so a negative one means that the boundary binds it. Whether the guest would dissolve or precipitate isn't tested.", "known_errors": "In our tests on 6 cases in conducting compounds, twice the area moved the lowest segregation energy by 0.03 eV on average (3% of the mean size, and at most 0.05 eV), and the change in the work of separation by 0.02 eV on average (2% of the mean size, and at most 0.03 eV). Harder searches on other potentials found a form over 0.05 eV lower, in the bulk or at the boundary, in 1 of 20 random cases, and on the faces in 1 of 20. The wider cells were of NiAl, RuAl and TiN, the searches were in those, ZrN and TaN, and neither had a silicide or an antisite.", "lab_check": "Too few measurements could be compared to pass or fail our segregation energies in conducting compounds. Against the only one, a loosely measured free energy in NiAl, r²SCAN bound the guest too strongly, by 438% of the measured size.", "clean_boundary": {"method": "r²SCAN", "crystal": "CsCl type", "sigma": 9, "disorientation_deg": 38.94, "energy_J_m2": 1.198, "excess_volume_A": 0.5, "roomiest_hole_radius_A": 2.11, "roomiest_hole_radius_in_the_bulk_A": 1.6, "repeat_in_coincidence_cells": 1, "found_by": "A search of 5,180 trials on interatomic potentials, ranked by the learned PET-MAD, varied the grains' slide, the boundary's number of atoms and its repeat, at the crystal's composition. r²SCAN relaxed the lowest candidates, and this is the lowest of those that ended soundly, or the simplest that ties with it. Another form lies within 3% of its energy."}, "in_the_perfect_crystal": [{"form": "in place of Al", "r²SCAN": {"site_without_the_guest": {"neighbours": "8 Ni at a mean 2.48 Å and 6 Al at a mean 2.86 Å", "Voronoi_volume_A3": 11.7}, "guest_to_neighbours_A": {"Ni": [2.51, 2.51, 2.51, 2.51, 2.51, 2.51, 2.51, 2.51], "Al": [2.9, 2.9, 2.9, 2.9, 2.9, 2.9]}, "guest_Voronoi_volume_A3": 12.2, "largest_move_of_the_host_A": 0.04, "guest_Bader_charge_e": 1.15}}], "at_the_boundary": [{"form": "in place of Al, 2.2 Å from the plane", "such_places_per_nm2": 4.06, "r²SCAN": {"site_without_the_guest": {"neighbours": "7 Ni at a mean 2.50 Å and 6 Al at a mean 2.87 Å", "Voronoi_volume_A3": 12.9}, "guest_to_neighbours_A": {"Ni": [2.48, 2.48, 2.51, 2.51, 2.57, 2.64, 2.82], "Al": [2.72, 2.88, 2.88, 2.88, 3.01, 3.01, 3.24]}, "guest_Voronoi_volume_A3": 13.5, "largest_move_of_the_host_A": 0.13, "guest_Bader_charge_e": 0.97, "segregation_energy_eV": -0.79}}, {"form": "in place of Al, 2.7 Å from the plane", "such_places_per_nm2": 4.06, "r²SCAN": {"site_without_the_guest": {"neighbours": "9 Ni at a mean 2.59 Å and 7 Al at a mean 3.17 Å", "Voronoi_volume_A3": 13.5}, "guest_to_neighbours_A": {"Ni": [2.53, 2.53, 2.56, 2.56, 2.58, 2.59, 2.7, 2.71, 2.73], "Al": [2.89, 2.91, 3.06, 3.16, 3.16, 3.47, 3.47]}, "guest_Voronoi_volume_A3": 13.8, "largest_move_of_the_host_A": 0.07, "guest_Bader_charge_e": 1.27, "segregation_energy_eV": -0.74}}, {"form": "in place of Al, 0.3 Å from the plane", "such_places_per_nm2": 4.06, "r²SCAN": {"site_without_the_guest": {"neighbours": "6 Ni at a mean 2.53 Å and 7 Al at a mean 2.92 Å", "Voronoi_volume_A3": 14.2}, "guest_to_neighbours_A": {"Ni": [2.48, 2.5, 2.5, 2.52, 2.56, 2.62], "Al": [2.88, 2.88, 2.94, 2.94, 3.04, 3.05, 3.05]}, "guest_Voronoi_volume_A3": 14.6, "largest_move_of_the_host_A": 0.09, "guest_Bader_charge_e": 1.11, "segregation_energy_eV": -0.54}}, {"form": "in place of Al, 3.0 Å from the plane (the tightest site)", "such_places_per_nm2": 4.06, "r²SCAN": {"site_without_the_guest": {"neighbours": "9 Ni at a mean 2.57 Å and 5 Al at a mean 2.89 Å", "Voronoi_volume_A3": 12.6}, "guest_to_neighbours_A": {"Ni": [2.53, 2.53, 2.54, 2.54, 2.59, 2.59, 2.63, 2.63, 2.67], "Al": [2.8, 2.89, 2.94, 3.0, 3.0]}, "guest_Voronoi_volume_A3": 13.0, "largest_move_of_the_host_A": 0.07, "segregation_energy_eV": -0.51}}, {"form": "in place of Al, 0.3 Å from the plane (the roomiest site)", "such_places_per_nm2": 4.06, "r²SCAN": {"site_without_the_guest": {"neighbours": "6 Ni at a mean 2.53 Å and 7 Al at a mean 2.96 Å", "Voronoi_volume_A3": 14.5}, "guest_to_neighbours_A": {"Ni": [2.42, 2.46, 2.51, 2.53, 2.66, 2.66], "Al": [2.76, 2.92, 2.92, 3.0, 3.01, 3.15, 3.15]}, "guest_Voronoi_volume_A3": 14.8, "largest_move_of_the_host_A": 0.12, "guest_Bader_charge_e": 1.06, "segregation_energy_eV": -0.28}}, {"form": "in place of Al, 0.2 Å from the plane", "such_places_per_nm2": 4.06, "r²SCAN": {"site_without_the_guest": {"neighbours": "6 Ni at a mean 2.44 Å and 6 Al at a mean 2.83 Å", "Voronoi_volume_A3": 12.9}, "guest_to_neighbours_A": {"Ni": [2.38, 2.41, 2.41, 2.51, 2.68, 2.68], "Al": [2.77, 2.77, 2.86, 2.86, 3.0, 3.0, 3.25]}, "guest_Voronoi_volume_A3": 13.6, "largest_move_of_the_host_A": 0.16, "guest_Bader_charge_e": 0.82, "segregation_energy_eV": -0.16}}], "lowest_form": {"segregation_energy_eV": {"r²SCAN": -0.79, "PBEsol": -0.7, "RPBE": -0.64}, "agreement": "The methods agree on the sign. In r²SCAN, PBEsol and RPBE the boundary binds the guest. They span 0.15 eV, or 19% of the largest."}, "cohesion": {"method": "The cell is parted at a weak cut, though not the weakest, by 13 Å of vacuum, with a dipole correction, and relaxed. The change in the work of separation is the guest's energy on the faces less that in its lowest form at the boundary (Rice and Wang's measure), so a positive one strengthens it and a negative one embrittles it. This is ideal brittle parting, with no plasticity, and it matters only as far as the guest gathers there. r²SCAN relaxed 4 of the potential's forms on the faces.", "lab_check": "Too few measurements could be compared to pass or fail our changes to cohesion in conducting compounds. r²SCAN had the right sign for 0 of 2 guests that mechanical tests find to strengthen NiAl's boundaries, or for 2 of 2 with the guest left where the cut finds it. No other compound was checked.", "with_the_guest_in_its_lowest_form_on_or_just_under_either_face": {"form": "in place of Al, 1.3 Å beneath the outermost plane of a face that ends in Ni", "r²SCAN": {"site_without_the_guest": {"neighbours": "6 Ni at a mean 2.48 Å and 6 Al at a mean 2.95 Å", "Voronoi_volume_A3": 14.8}, "guest_to_neighbours_A": {"Ni": [2.38, 2.44, 2.44, 2.55, 2.56, 2.58], "Al": [2.92, 2.92, 2.98, 2.99, 3.09, 3.09]}, "guest_Voronoi_volume_A3": 15.3, "largest_move_of_the_host_A": 0.24, "guest_Bader_charge_e": 1.19, "change_in_work_function_eV": 0.1, "segregation_energy_eV": -0.7}, "change_in_work_of_separation_eV_per_guest": {"r²SCAN": 0.09, "PBEsol": 0.09, "RPBE": 0.1}, "at_this_coverage": {"r²SCAN": {"J_m2": 0.02, "percent_of_the_clean_work": 0.5}}, "agreement": "The methods agree on the sign. In r²SCAN, PBEsol and RPBE it raises the work of this parting, which may not be the easiest. They span 0.01 eV, or 10% of the largest."}, "with_the_guest_left_where_that_cut_finds_it": "That cut misses the guest, which stays 3.0 Å under a face."}, "structure": {"about": "The lowest form at the boundary, relaxed in r²SCAN, in Å, from the guest outwards. The boundary is normal to z.", "cell": [[6.075, 6.075, 0.0], [-6.075, 6.075, 0.0], [0.0, 0.0, 27.729]], "atoms": "Ta 0.00 0.00 0.00; Ni 2.10 -1.24 0.46; Ni -2.10 -1.24 0.46; Ni -2.07 1.20 -0.74; Ni 2.07 1.20 -0.74; Ni 0.00 0.61 -2.49; Ni 0.00 -2.04 -1.68; Al 0.00 -1.23 2.43; Ni 0.00 -2.75 0.62; Al 2.09 0.84 1.79; Al -2.09 0.84 1.79; Al 0.00 2.70 -1.01; Al -2.03 -0.77 -2.07; Al 2.03 -0.77 -2.07; Al 0.00 2.73 1.74; Ni 0.00 0.98 3.24; Ni 2.01 3.21 0.62; Ni -2.01 3.21 0.62; Al -2.00 -3.38 -0.98; Al 2.00 -3.38 -0.98; Al 4.08 -0.11 -0.21; Al -4.09 -0.11 -0.21; Al -2.02 1.94 -3.06; Al 2.02 1.94 -3.06; Al 2.02 -3.29 1.77; Al -2.02 -3.29 1.77; Al 0.00 -1.41 -4.01; Ni 2.03 3.94 -1.70; Ni -2.03 3.95 -1.70; Ni 2.03 2.68 3.37; Ni -2.03 2.68 3.37; Ni 0.00 3.30 -3.49; Ni 0.00 -3.43 3.40; Ni -4.06 0.65 -2.54; Ni 4.07 0.65 -2.54; Ni 0.00 4.83 0.46; Al 4.10 -1.18 2.32; Al -4.10 -1.18 2.32; Ni -2.03 -2.77 -3.49; Ni 2.03 -2.77 -3.49; Ni -2.04 -0.09 -4.47; Ni 2.04 -0.09 -4.47; Ni 0.00 -1.09 4.79; Ni 0.00 -4.87 -0.73; Al 0.00 1.26 -4.92; Al 0.00 -4.10 -3.04; Al -2.03 0.38 4.77; Al 2.03 0.38 4.77; Ni 4.06 1.01 3.30; Ni -4.06 1.01 3.30; Al 2.03 -2.47 4.31; Al -2.03 -2.47 4.31; Al 0.00 -5.21 1.74; Al 0.00 3.61 4.28; Al 0.00 5.30 -2.07; Ni 0.00 1.53 5.64; Al -4.05 -1.41 -4.01; Al 4.06 -1.41 -4.01; Ni -4.05 -1.09 4.75; Ni 4.05 -1.09 4.75; Ni -2.02 2.62 -5.43; Ni 2.02 2.62 -5.43; Ni 0.00 -3.45 -5.43; Ni 0.00 -0.76 -6.42; Al -4.05 1.27 -4.93; Al 4.05 1.27 -4.93; Al -2.02 -2.12 -5.90; Al 2.03 -2.12 -5.90; Al 0.00 -3.15 6.04; Al -2.02 2.94 6.02; Al 2.02 2.94 6.02; Ni -2.02 -1.69 6.56; Ni 2.02 -1.69 6.56; Al 0.00 -0.39 7.07; Al 0.00 3.96 -5.89; Al -2.02 0.60 -6.81; Al 2.03 0.60 -6.81; Ni -4.05 1.53 5.68; Ni 4.06 1.53 5.68; Al 0.00 -5.70 4.78; Ni 0.00 6.01 -4.44; Ni 0.00 1.89 -7.31; Ni -4.05 -0.75 -6.41; Ni 4.05 -0.75 -6.41; Ni -2.03 0.96 7.45; Ni 2.03 0.96 7.45; Ni 0.00 4.38 6.54; Al -4.05 -0.40 7.05; Al 4.05 -0.40 7.05; Al 0.00 2.32 7.96; Al 0.00 -2.74 -7.84; Ni -2.02 -1.34 -8.19; Ni 2.03 -1.34 -8.19; Ni -4.05 1.89 -7.32; Ni 4.05 1.89 -7.32; Al 0.00 -5.47 -6.81; Al -2.02 3.33 -7.84; Al 2.03 3.34 -7.84; Ni 0.00 -2.41 8.44; Al -2.02 -3.76 7.97; Al 2.03 -3.76 7.97; Ni 0.00 -5.12 7.47; Al 0.00 -0.20 -9.11; Al -2.02 -1.06 8.93; Al 2.03 -1.06 8.93; Ni -2.02 3.66 8.43; Ni 2.03 3.66 8.43; Ni -2.02 1.27 -9.11; Ni 2.02 1.27 -9.11; Ni 0.00 0.30 9.42; Ni 0.00 4.74 -8.18; Al 0.00 2.66 -9.56; Al -4.05 -0.20 -9.11; Al 4.05 -0.20 -9.11; Al -2.03 1.63 9.85; Al 2.03 1.63 9.86; Al 0.00 5.01 8.93; Ni -4.05 0.29 9.42; Ni 4.05 0.29 9.42; Ni 0.00 -4.81 -9.11; Al -2.02 -3.42 -9.56; Al 2.03 -3.42 -9.56; Ni -2.02 -0.84 -10.57; Ni 2.03 -0.84 -10.57; Ni 0.00 2.98 10.37; Ni 0.00 -2.50 -10.51; Al 0.00 -4.45 9.86; Al 0.00 -1.73 10.81; Ni 2.02 -3.09 10.38; Ni -2.02 -3.09 10.38; Ni -2.02 3.57 -10.51; Ni 2.03 3.57 -10.51; Ni -2.03 -0.42 11.32; Ni 2.03 -0.42 11.32; Al -4.05 -1.74 10.81; Al 4.05 -1.74 10.81; Al -2.02 1.35 -11.54; Al 2.03 1.35 -11.54; Ni 0.00 5.24 -10.57; Al 0.00 1.00 11.80; Al 0.00 -0.68 -12.13; Al 0.00 -4.73 -11.54; Al -4.05 1.00 11.79; Al 4.05 1.00 11.79; Al -2.02 -2.62 -12.09; Al 2.03 -2.62 -12.09; Ni -2.02 2.35 12.18; Ni 2.03 2.35 12.18; Al 0.00 3.46 -12.09; Ni 0.00 5.65 11.32; Ni 0.00 -3.72 12.18; Al -4.05 -0.68 -12.13; Al 4.05 -0.68 -12.13; Ni 0.00 -0.99 13.11; Al -2.02 -2.46 12.90; Al 2.03 -2.46 12.89; Al 0.00 3.62 12.89; Ni 0.00 1.42 -13.42; Ni 0.00 -3.05 -13.24; Ni -2.02 3.02 -13.24; Ni 2.03 3.02 -13.24; Ni -4.05 -0.99 13.11; Ni 4.05 -0.99 13.11; Al -2.02 0.32 13.66; Al 2.03 0.32 13.66; Ni -4.05 1.42 -13.42; Ni 4.05 1.42 -13.42; Al 0.00 -5.75 13.66"}, "run_times": ["relaxations with the learned potential PET-MAD, which propose the guest's sites, 3 runs (128 to 168 atoms): 56 to 189 s each on 16 vCPUs (AMD EPYC, Intel Xeon).", "r²SCAN relaxation, 10 runs (128 to 168 atoms): 86 to 536 s each on 8 vCPUs (AMD EPYC, Intel Xeon).", "r²SCAN single point, with a search for lower electronic states, in the DFT code, 2 runs (128 atoms): 30 to 42 s each on one H200.", "PBEsol stresses of the perfect crystal, for its lattice, in the DFT code (2 atoms): 5 s on 16 vCPUs (AMD EPYC).", "PBEsol single point, with a search for lower electronic states, in the DFT code, 3 runs (128 to 168 atoms): 20 to 27 s each on one H200.", "PBEsol single point, with a search for lower electronic states, in the DFT code, 2 runs (128 to 168 atoms): 56 to 362 s each on 16 vCPUs (AMD EPYC, Intel Xeon 6975P-C).", "RPBE stresses of the perfect crystal, for its lattice, in the DFT code (2 atoms): 7 s on 16 vCPUs (AMD EPYC).", "RPBE single point, with a search for lower electronic states, in the DFT code, 4 runs (128 to 168 atoms): 19 to 39 s each on one H100.", "RPBE single point, with a search for lower electronic states, in the DFT code, 2 runs (128 to 168 atoms): 88 to 437 s each on 16 vCPUs (AMD EPYC, Intel Xeon 6975P-C).", "r²SCAN single point, with a search for lower electronic states, in the DFT code, 7 runs (168 atoms): 582 to 1,008 s each on 16 vCPUs (AMD EPYC, Intel Xeon, Intel Xeon 6975P-C).", "RPBE single point, with a search for lower electronic states, in the DFT code (168 atoms): 24 s on one H200.", "r²SCAN relaxation (168 atoms): 17 s on one H200.", "r²SCAN relaxation, 3 runs (168 atoms): 351 to 708 s each on 16 vCPUs (AMD EPYC 9755, Intel Xeon, Intel Xeon 6975P-C).", "r²SCAN relaxation, 4 runs (168 atoms): 18 to 21 s each on one H100.", "r²SCAN single point, with a search for lower electronic states, in the DFT code, 3 runs (168 atoms): 75 to 112 s each on one H100.", "PBEsol single point, with a search for lower electronic states, in the DFT code, 2 runs (168 atoms): 33 s each on one H100."]}